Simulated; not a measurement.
{"formula": "ThCl4", "space_group": "I4_1/amd", "property": "point defect", "of": {"defect": "Nb on Th's site"}, "method": {"name": "r²SCAN+rVV10 supercell at one k-point, searched from several starting structures in PBEsol, corrected for its size, and set against HSE06's band edges", "program": "VASP 6.6.1, with our DFT code for the band edges and the permittivity, and pydefect 0.10.1 for the correction"}, "notes": ["Charges from +1 to −3 were calculated, in a supercell of 50 atoms whose images lie 11.3 Å apart. There, at one mean-value k-point, away from Γ, VASP relaxed 25 defect structures with PBEsol, and then, with r²SCAN+rVV10, the best at each charge that the defect held. A relaxation stops, often at its first step in the second functional, once it is predicted to gain under 4 meV more in the first or 8 meV in the second, and that gain is counted. One that runs out of steps may have up to 50 meV left. The size correction (after Kumagai and Oba) uses a static permittivity of 6.5 to 11.2 by axis.", "Each charge's spin was chosen at a k-point that splits degenerate levels, and in PBEsol unless another came close there, so a higher one may be the true one. Only the nearest neighbours are listed, so longer bonds may be left out. HSE06 often makes so wide a gap too narrow, by a few tenths of an eV or, in the widest, by over 2 eV, so levels may lie further from one edge or both than is given, and one just inside the true gap may be missed. The edges' error also passes into the formation energies of charged states, and of those with a shallow or localised carrier.", "The remaining notes are on the crystal's structure and ground state.", "A real form can lie above another if it is made at high pressure or temperature. DFT can also misrank two forms, as r²SCAN puts rutile above anatase, and hcp Co above bcc.", "The gap of a halide in r²SCAN+rVV10 is typically 25 to 35% too narrow, by our tests.", "With spin–orbit coupling a gap in r²SCAN+rVV10 is usually too narrow, so it needn't be nearer the real one than the gap without."], "caution": "Some of these results are doubtful; see the notes after them.", "structure": {"origin_choice": 2, "cell": {"a": 8.508, "c": 7.46}, "sites": [["Th", "4a", 0, 0.75, 0.125], ["Cl", "16h", 0, 0.0629, 0.2024]], "relaxed_in": "r²SCAN+rVV10", "starting_structure": "a measured one from the Crystallography Open Database"}, "values": {"host_band_gap_eV": 5.32, "stable_charges": [1, 0, -1, -2], "further_charges_may_be_stable": true, "transition_levels": [{"charges": "+1/0", "above_valence_band_eV": 2.1, "below_conduction_band_eV": 3.22}, {"charges": "0/-1", "above_valence_band_eV": 2.91, "below_conduction_band_eV": 2.4}, {"charges": "-1/-2", "above_valence_band_eV": 4.11, "below_conduction_band_eV": 1.21}], "formation_energy_with_fermi_level_at_valence_band_top_eV": {"+1": -0.63, "0": 1.47, "-1": 4.38, "-2": 8.49}, "formation_energy_with_fermi_level_in_mid_gap_eV": 1.47, "growth_for_these_energies": {"favours_the_defect": "most", "chemical_potentials_from_elements_at_0_K_eV": {"Nb": -2.58, "Th": -7.36}, "in_equilibrium_with": ["solid NbCl₄ from the Materials Project"]}, "unpaired_electrons": {"+1": 0, "0": 1, "-1": 2, "-2": 3}, "capture_of_a_carrier": {"charge_before": -1, "captures": "hole", "zero_phonon_line_eV": 2.91, "relaxation_energy_eV": 0.67, "mean_phonon_energy_meV": 31, "huang_rhys_factor": 21.6, "classical_barrier_to_nonradiative_capture_eV": 1.87, "emission_peak_if_radiative_eV": 2.24, "emission_width_at_300_K_eV": 0.46}}, "ground_state": {"method": "r²SCAN+rVV10", "program": "our DFT code", "energy_above_hull_meV_per_atom": 14, "magnetic_order": "none"}, "notes_on_the_results": {"notes": ["Aligned by the mean electrostatic potential, HSE06's valence-band top lies 0.52 eV below r²SCAN+rVV10's, and its conduction-band bottom 0.57 eV above r²SCAN+rVV10's, whose gap is 4.22 eV with the supercell's settings. These values leave out spin–orbit coupling, which narrows the ground state's gap by 0.13 eV. Unless it is said below, a deep level stays put while those edges move, so its depth changes by that edge's shift.", "At a charge of +1, it has 8 Cl at 2.41 to 2.72 Å, where Th had 8 Cl at 2.72 to 2.92 Å. At a charge of 0, with one unpaired electron and 94% of the atoms' spin on one Nb, it has 7 Cl at 2.42 to 2.69 Å, where Th had 8 Cl at 2.72 to 2.92 Å (of which 1 Cl is now 3.89 Å away), and lies 0.4 Å off the site. At a charge of −1, with two unpaired electrons and 95% of the atoms' spin on one Nb, it has 7 Cl at 2.51 to 2.72 Å, where Th had 8 Cl at 2.72 to 2.92 Å (of which 1 Cl is now 3.91 Å away), and lies 0.4 Å off the site. At a charge of −2, with three unpaired electrons and 94% of the atoms' spin on one Nb, it has 6 Cl at 2.58 to 2.65 Å, where Th had 8 Cl at 2.72 to 2.92 Å (of which 2 Cl are now 3.96 Å away), and lies 0.8 Å off the site.", "At a charge of −1 the defect can capture a hole from the valence-band top, which frees 2.91 eV. The atoms then move, by 2.9 amu^½ Å in mass-weighted distance, and give 0.67 eV to phonons, so the emission peaks at 2.24 eV. Of that relaxation, 0.28 eV is the correction for the cell's size, mostly for the ions' polarisation beyond it. The motion and its forces are only those within the cell. By the forces that set off that motion, the phonons' mean energy is 31 meV, and so the Huang–Rhys factor is 22. That makes the band 0.34 eV wide at half its height in the cold, and 0.46 eV at 300 K. The two states' parabolas cross 1.9 eV up, which is the classical barrier to capture without light. Any error in HSE06's gap passes into these energies. Stiff modes rule the phonons' mean energy, so the Huang–Rhys factor is a lower bound. The hole is taken from its band's edge, though by this method it first traps itself in this crystal, by 0.72 eV, which would lower the zero-phonon line by as much. In our tests in GaN, this method's emission peaks were 0.15 to 0.9 eV too low.", "Where Nb has a partly filled d or f shell, its levels are less sure, since r²SCAN misplaces such a shell. At a charge of −3 a state with four unpaired electrons lay lowest in PBEsol, but had some of its charge in a band. So the one that was kept, with no unpaired electrons, may be an excited state, and that charge more stable than it seems. Much of the conduction-band bottom lies on Th, whose 5f levels r²SCAN+rVV10 misplaces, so the defect's levels are less sure than usual.", "With the Fermi level at the valence-band top, the formation energy is 15.19 eV at a charge of −3. By these runs that charge is never stable, and in a larger cell the defect may not keep it.", "Cl₂ is taken as no richer than at 1000 K and 1 bar, and all else is at 0 K. With the Fermi level less than 0.63 eV above the valence-band top, or less than 1.07 eV below the conduction-band bottom, its energy is below zero, so it would form until it had pushed the Fermi level back.", "The remaining notes are on the crystal's structure and ground state.", "The crystal lies 14 meV per atom above another structure of this formula, one from the Materials Project in space group I4_1/a."], "on_the_method": {"known_error": "Twenty donors' levels were 0.15 eV from measured ones on average, but the seven deeper than 0.1 eV were 0.4 off and the worst 1.4; formation energies were 0.5 eV off for Schottky and Frenkel pairs, nearly all in halides, and a like calculation of neutral oxygen vacancies was 0.8 eV off."}}, "run_times": {"this_property": ["Our DFT code, r²SCAN single point, 2 runs (10 atoms): 5 s (32 k-points) and 11 s (144 k-points) on 4 vCPUs (AMD EPYC).", "Our DFT code, r²SCAN single point with band energies, 3 runs (10 atoms, 32 k-points): from 6 s (bands at 17 k-points) to 11 s (bands at 18 k-points) on 4 vCPUs (AMD EPYC), summing to 25 s.", "Our DFT code, HSE06 single point with band energies, 2 runs (10 atoms, 3×3×3 k-mesh): 25 s (bands at 1 k-point) and 33 s (bands at 2 k-points) on 16 vCPUs (AMD EPYC).", "Our DFT code, r²SCAN single point with band energies (10 atoms, 4×4×4 k-mesh, bands at 4 k-points): 8 s on 4 vCPUs (AMD EPYC).", "Our DFT code, r²SCAN DFPT Γ-point phonons, permittivity and Born charges with their ground state (10 atoms, 32 k-points, further k-points of its own for the field's response): 18 s on 16 vCPUs (AMD EPYC).", "pydefect, finite-size charge corrections, 28 runs: 2 to 3 s each on 4 vCPUs, summing to 69 s.", "Its runs, timed or not, include those on the perfect crystal, and any on an element, but not those behind its hull of competing phases."]}}